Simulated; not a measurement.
{"material": "Zr(0001) on B-ended ZrB₂(0001) (aluminium diboride structure)", "family": "metal films on borides", "design": {"metal": "Zr(0001)", "substrate": "ZrB2(0001):B"}, "interface": "Zr(0001) on B-ended ZrB₂(0001) (aluminium diboride structure)", "metal_structure": "hcp", "model": "A clean film on a clean face, at 0 K. It is strained to a common cell with at least six of its atoms to a layer, and never to a smaller one or a multiple of that, even where the two lattices match, so it usually meets the face at many different sites. The work of adhesion is the work to part them, or twice the metal's surface energy if that is less. The contact angle follows from it by the Young–Dupré equation.", "method": "r²SCAN+rVV10 with PAW at 450 eV, in the DFT code. The learned potential PET-MAD searched for the face's reconstruction and the film's placing, and DFT relaxed the lowest that it found, with the ceramic's lower half held and the film's outer layers rigid. There is no dipole correction. Each material's crystal and surface energy, and an insulator's band edges, were calculated once beforehand, and aren't among this design's timed runs.", "check_against_measurements": {"summary": "The work of adhesion was compared with published wetting, mostly read at second hand (Samsonov 1973, Passerone 2006 and 2007, and others). Nearly all is of liquid drops, whose works were divided by 0.78, the median ratio of the liquids' measured tensions to the calculated surface energies. On 18 pairs, changes were 1.21 J/m² off, against 1.36 for predicting none. All 18 were calculated to wet fully, though 13 were measured at over 90°, perhaps on oxidised faces. Each value is then twice the metal's surface energy, whatever the substrate. With one disputed pair, Cu on TiB₂, the method is no better than predicting no change. The height is unchecked. Those pairs are all on TiB₂, ZrB₂ and HfB₂, so the other borides are unchecked, as are films of Sb, Bi and compounds.", "properties": {"work of adhesion": {"bar": "missed, with an error in a change of 1.21 J/m² where at most 0.45 was allowed, and 55% of signs right where 80% were needed", "least_change_taken_as_resolved": "1.3 J/m²"}}}, "caution": "Some of these results are doubtful; see the notes after them.", "work_of_adhesion_J_per_m2": 3.9, "work_to_part_J_per_m2": 8.29, "work_to_part_before_sides_relax_J_per_m2": 8.95, "work_to_part_by_PET_MAD_J_per_m2": 7.28, "given_back_as_sides_relax_J_per_m2": {"film": 0.5, "ceramic": 0.16}, "contact_angle_degrees": 0, "metal_surface_energy_J_per_m2": 1.95, "ceramic_surface_energy_mean_of_both_faces_J_per_m2": 4.35, "first_layer_above_highest_ceramic_atom_angstrom": 1.71, "first_layer_to_nearest_ceramic_atom": {"Zr–B": {"least_angstrom": 2.48, "mean_angstrom": 2.49, "film_atoms": 7, "film_atoms_near_the_least": 7, "near_means_within_angstrom": 0.35}, "Zr–Zr": {"least_angstrom": 3.45, "mean_angstrom": 3.49, "film_atoms": 7, "film_atoms_near_the_least": 7, "near_means_within_angstrom": 0.35}}, "in_the_top_angstrom_of_a_cell_of_the_bare_face": "2 B", "area_angstrom2": 60.7, "film_principal_strains": [-0.0215, -0.0215], "angle_as_laid_between_film_shortest_in_plane_bond_and_face_shortest_repeat_degrees": 21.8, "k_mesh": [4, 4, 1], "structure_relaxed_by_PET_MAD": {"cell_angstrom": [[-7.91, 2.74, 0.0], [-6.328, -5.48, 0.0], [0.0, 0.0, 29.553]], "elements": ["B", "B", "B", "B", "B", "B", "B", "B", "B", "B", "B", "B", "B", "B", "Zr", "Zr", "Zr", "Zr", "Zr", "Zr", "Zr", "B", "B", "B", "B", "B", "B", "B", "B", "B", "B", "B", "B", "B", "B", "Zr", "Zr", "Zr", "Zr", "Zr", "Zr", "Zr", "B", "B", "B", "B", "B", "B", "B", "B", "B", "B", "B", "B", "B", "B", "Zr", "Zr", "Zr", "Zr", "Zr", "Zr", "Zr", "Zr", "Zr", "Zr", "Zr", "Zr", "Zr", "Zr", "Zr", "Zr", "Zr", "Zr", "Zr", "Zr", "Zr", "Zr", "Zr", "Zr", "Zr", "Zr", "Zr", "Zr", "Zr", "Zr", "Zr", "Zr", "Zr", "Zr", "Zr"], "positions_angstrom": [[-4.745, 0.918, 14.304], [-9.494, -1.826, 14.298], [-7.907, -4.568, 14.3], [-6.331, -1.826, 14.3], [-12.657, -1.817, 14.298], [-3.159, -1.82, 14.294], [-7.9, 0.915, 14.304], [-9.499, -3.649, 14.301], [-7.906, -0.918, 14.301], [-6.326, -3.652, 14.302], [-4.742, -0.908, 14.296], [-11.072, -0.907, 14.294], [-1.576, -0.908, 14.3], [-6.33, 1.826, 14.306], [-11.074, -2.738, 12.527], [-9.489, 0.002, 12.53], [-7.909, -2.739, 12.528], [-6.327, 0.002, 12.526], [-4.746, -2.737, 12.525], [-3.163, 0.003, 12.524], [-7.908, 2.742, 12.524], [-4.745, 0.915, 10.739], [-9.491, -1.825, 10.74], [-7.908, -4.565, 10.739], [-6.327, -1.825, 10.74], [-12.654, -1.825, 10.74], [-3.162, -1.825, 10.74], [-7.908, 0.914, 10.74], [-9.491, -3.652, 10.74], [-7.909, -0.913, 10.74], [-6.327, -3.653, 10.739], [-4.745, -0.913, 10.74], [-11.072, -0.913, 10.74], [-1.581, -0.913, 10.74], [-6.327, 1.827, 10.74], [-11.074, -2.74, 8.962], [-9.492, 0.0, 8.962], [-7.91, -2.74, 8.962], [-6.328, 0.0, 8.962], [-4.746, -2.74, 8.962], [-3.164, 0.0, 8.962], [0.0, 0.0, 8.962], [-4.746, 0.914, 7.189], [-9.492, -1.826, 7.189], [-7.91, -4.566, 7.189], [-6.328, -1.826, 7.189], [-12.655, -1.826, 7.189], [-3.164, -1.826, 7.189], [-7.91, 0.914, 7.189], [-9.493, -3.654, 7.189], [-7.911, -0.914, 7.189], [-6.329, -3.654, 7.189], [-4.747, -0.914, 7.189], [-11.074, -0.914, 7.189], [-1.583, -0.914, 7.189], [-6.329, 1.826, 7.189], [-11.074, -2.74, 5.5], [-9.492, -0.0, 5.5], [-7.91, -2.74, 5.5], [-6.328, -0.0, 5.5], [-4.746, -2.74, 5.5], [-3.164, 0.0, 5.5], [-0.0, 0.0, 5.5], [-23.71, -2.734, 16.018], [-17.436, -8.193, 16.039], [-18.976, -5.444, 16.039], [-14.221, -2.733, 16.072], [-22.166, -5.514, 16.038], [-17.39, -2.735, 16.053], [-20.547, -2.76, 16.063], [-21.175, -1.579, 18.871], [-16.241, -5.583, 18.943], [-18.704, -3.623, 18.792], [-19.109, -6.83, 18.795], [-21.507, -4.691, 18.883], [-15.749, -2.425, 18.832], [-24.429, -6.038, 18.881], [-22.284, -3.087, 21.484], [-17.312, -7.002, 21.484], [-19.798, -5.044, 21.484], [-13.922, -2.696, 21.484], [-22.736, -6.219, 21.484], [-16.86, -3.87, 21.484], [-19.346, -1.913, 21.484], [-21.154, -1.652, 24.053], [-16.182, -5.566, 24.053], [-18.668, -3.609, 24.053], [-19.12, -6.741, 24.053], [-21.606, -4.783, 24.053], [-15.73, -2.435, 24.053], [-24.544, -5.958, 24.053]]}, "structure_relaxed_by_DFT": {"cell_angstrom": [[-7.91, 2.74, 0.0], [-6.328, -5.48, 0.0], [0.0, 0.0, 29.553]], "elements": ["B", "B", "B", "B", "B", "B", "B", "B", "B", "B", "B", "B", "B", "B", "Zr", "Zr", "Zr", "Zr", "Zr", "Zr", "Zr", "B", "B", "B", "B", "B", "B", "B", "B", "B", "B", "B", "B", "B", "B", "Zr", "Zr", "Zr", "Zr", "Zr", "Zr", "Zr", "B", "B", "B", "B", "B", "B", "B", "B", "B", "B", "B", "B", "B", "B", "Zr", "Zr", "Zr", "Zr", "Zr", "Zr", "Zr", "Zr", "Zr", "Zr", "Zr", "Zr", "Zr", "Zr", "Zr", "Zr", "Zr", "Zr", "Zr", "Zr", "Zr", "Zr", "Zr", "Zr", "Zr", "Zr", "Zr", "Zr", "Zr", "Zr", "Zr", "Zr", "Zr", "Zr", "Zr"], "positions_angstrom": [[-4.749, 0.914, 14.301], [-9.496, -1.828, 14.295], [-7.91, -4.57, 14.296], [-6.333, -1.829, 14.298], [-12.66, -1.823, 14.295], [-3.166, -1.824, 14.297], [-7.906, 0.913, 14.297], [-9.499, -3.654, 14.297], [-7.911, -0.919, 14.297], [-6.33, -3.656, 14.299], [-4.747, -0.913, 14.295], [-11.077, -0.911, 14.297], [-1.58, -0.912, 14.297], [-6.33, 1.825, 14.298], [-11.077, -2.739, 12.523], [-9.492, -0.0, 12.526], [-7.913, -2.742, 12.524], [-6.329, -0.001, 12.522], [-4.748, -2.739, 12.521], [-3.165, 0.0, 12.52], [-7.911, 2.739, 12.52], [-4.747, 0.913, 10.743], [-9.493, -1.827, 10.743], [-7.911, -4.567, 10.742], [-6.329, -1.827, 10.743], [-12.656, -1.826, 10.743], [-3.165, -1.826, 10.743], [-7.91, 0.913, 10.743], [-9.493, -3.653, 10.743], [-7.911, -0.914, 10.743], [-6.328, -3.654, 10.743], [-4.747, -0.914, 10.743], [-11.074, -0.914, 10.743], [-1.583, -0.913, 10.743], [-6.329, 1.826, 10.743], [-11.074, -2.74, 8.962], [-9.492, 0.0, 8.962], [-7.91, -2.74, 8.962], [-6.328, 0.0, 8.962], [-4.746, -2.74, 8.962], [-3.164, 0.0, 8.962], [0.0, 0.0, 8.962], [-4.746, 0.914, 7.189], [-9.492, -1.826, 7.189], [-7.91, -4.566, 7.189], [-6.328, -1.826, 7.189], [-12.655, -1.826, 7.189], [-3.164, -1.826, 7.189], [-7.91, 0.914, 7.189], [-9.493, -3.654, 7.189], [-7.911, -0.914, 7.189], [-6.329, -3.654, 7.189], [-4.747, -0.914, 7.189], [-11.074, -0.914, 7.189], [-1.583, -0.914, 7.189], [-6.329, 1.826, 7.189], [-11.074, -2.74, 5.5], [-9.492, 0.0, 5.5], [-7.91, -2.74, 5.5], [-6.328, 0.0, 5.5], [-4.746, -2.74, 5.5], [-3.164, 0.0, 5.5], [-0.0, 0.0, 5.5], [-23.719, -2.734, 15.981], [-17.425, -8.208, 16.005], [-18.99, -5.463, 16.011], [-14.229, -2.742, 16.024], [-22.165, -5.504, 16.005], [-17.4, -2.736, 16.015], [-20.558, -2.757, 16.019], [-21.152, -1.595, 18.843], [-16.203, -5.576, 18.893], [-18.679, -3.622, 18.807], [-19.109, -6.821, 18.793], [-21.515, -4.73, 18.845], [-15.71, -2.41, 18.809], [-24.453, -6.014, 18.845], [-22.263, -3.082, 21.435], [-17.291, -6.996, 21.435], [-19.777, -5.039, 21.435], [-13.901, -2.69, 21.435], [-22.715, -6.213, 21.435], [-16.839, -3.864, 21.435], [-19.325, -1.907, 21.435], [-21.133, -1.646, 24.004], [-16.161, -5.561, 24.004], [-18.647, -3.603, 24.004], [-19.099, -6.735, 24.004], [-21.585, -4.778, 24.004], [-15.709, -2.429, 24.004], [-24.523, -5.952, 24.004]]}, "work_of_adhesion_is_capped": "The calculated work to part is larger than the metal's own work of cohesion, so the work of adhesion is the latter. The work to part is the interface's, and a margin of under about 0.1 J/m² doesn't settle which would break first.", "notes_on_the_results": {"warnings": ["The first layer's atoms have moved sideways against one another by 1.1 Å in rms, so that layer has turned or rearranged under the rest of the film, and the results are for that structure. In PET-MAD this placing takes 7.28 J/m² to part, against a median of 7.28 for all 16.", "Relaxed from where they part, the two sides would give 8.61 J/m². The work to part is less, since a side lies lower when it's relaxed as it was first made."]}, "run_times": ["search of a film's placings with PET-MAD (91 atoms): 71 s on 16 vCPUs (AMD EPYC).", "r²SCAN+rVV10 relaxation of a slab, 5 runs (28 to 91 atoms): 40 to 489 s each on 16 vCPUs (AMD EPYC, Intel Xeon)."]}